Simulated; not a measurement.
{"material": "amorphous SiO₂/largely crystalline HfO₂ with an oxide layer of 75% Yb and 25% In", "family": "dipole layers between amorphous silica and largely crystalline hafnia", "design": {"dopant": "Yb", "codopant": "In", "share": 25}, "added_cations_1e14_per_cm2": {"In": 1.81, "Yb": 5.44}, "method": "Learned potentials made this structure. NEP89 quenched the two films, and PET-MAD relaxed them, and then, with every mass set to 25 u, melted the middle of the stack at 5000 K, held it at 3200 K for 4.5 ps, cooled it to 1400 K in 9 ps and then to 100 K, and relaxed it. r²SCAN in VASP at 420 eV (PAW, Γ point, dipole correction) then relaxed it for up to 12 steps, towards 0.12 eV/Å. Atoms tagged 0 stayed where the potentials put them, and those tagged 2 moved as one body. A threshold shift is the vacuum step of a blank, which is the same stack with a layer of HfO₂, less this stack's. The learned potential is poor for open 4f shells, so it melted Lu in place of Yb, and only the DFT relaxation tells the two apart. There Yb is trivalent, with its 4f electrons held in the core, so their levels are left out of the gap. Our DFT code has no PAW file of Eu, Gd or Yb with 4f in the core, so VASP calculated these cells. The undoped ones are our DFT code's.", "check_against_measurements": "This method missed its check: for six elements, differences between mean shifts were 0.32 V off, where 0.25 was allowed and predicting no change gives 0.44. That supports a large change's direction, and not its size. The other quantities are unchecked. No measured shift was compared for In. No measured shift was compared for Yb.", "limits": "There is no silicon channel, gate metal or fixed charge, and the layer was put at the interface by hand. The potentials have no explicit long-range electrostatics. PET-MAD's energies favour large dipoles more than r²SCAN's do, so it probably exaggerates differences between layers. The slab's free faces can set its gap. The melt's height is fixed by an assumed volume for each oxide, which the added thickness mostly repeats.", "note": "This is one small glass. Its step scatters from glass to glass by 0.6 to 1.2 V, depending on the layer, so only the mean of many is a prediction. A state's shares are of its weight inside VASP's PAW spheres, and another division would give other shares.", "zero_of_the_shifts": "The blank only adds HfO₂ to HfO₂, which should shift nothing, yet its vacuum step lies 0.26 ± 0.05 V from that of the stack with no layer, for an unknown cause. So the zero of these shifts is unsure by about that much, and those from the blank were mostly more negative than the measured ones. This layer's mean shift is negative from the blank and positive from the stack with no layer, so the calculation doesn't show which way it moves a threshold.", "threshold_shift_of_all_cells_V": {"mean": -0.165, "standard_error": 0.072, "cells": 125, "mean_from_the_stack_with_no_layer": 0.103}, "r2SCAN": {"vacuum_step_hafnia_less_silica_eV": 0.141, "slab_gap_eV": 3.837, "highest_filled_state_shares": {"O": 0.92, "Si": 0.0, "Hf": 0.05, "Yb": 0.01, "In": 0.02}, "lowest_empty_state_shares": {"O": 0.39, "Si": 0.08, "Hf": 0.1, "Yb": 0.11, "In": 0.32}, "threshold_shift_V": -0.914, "largest_force_left_eV_per_angstrom": 0.354, "dopants": {"In": {"effective_coordination_number": 4.6, "oxygen_bond_angstrom": 2.139, "share_of_its_oxygens_on_Si": 0.56, "share_of_its_oxygens_on_Hf": 0.56}, "Yb": {"effective_coordination_number": 4.83, "oxygen_bond_angstrom": 2.2, "share_of_its_oxygens_on_Si": 0.71, "share_of_its_oxygens_on_Hf": 0.24}}, "Si_O_Si_bridges": 41, "oxygens_on_one_Si": 15, "O_O_bonds": 0}, "structure_from_the_learned_potentials": {"cell_angstrom": [10.5, 10.5, 29.0], "elements": "O O O O O O Si O O O O Si O Si O O O O O O Si Si O O O Si O O Si Si O O Si O O O Si Si O O O Si O Si O Si O O O O O Si Si Si O O Si Si O Si O Si O Si O O O Si O O O Si O O O Hf O O O Hf Hf Hf O O O Hf Hf O O O O O O O O O O O Hf O O Hf O Hf O Hf O O Hf Hf O O Hf O O Hf Hf Hf O O O O O Hf Hf Hf O O O O O O Hf O O O Hf Hf O O Hf Hf O O O Yb O O O O Yb O O Yb O Yb O Yb Yb O O In In O", "tags": "10001101011011010100010001101011110100110100101110011000110110110010001012112222121121221212222111111221211221212112211222212111121221121112221211111111111111111111", "positions_angstrom": [[9.148, 7.131, 14.92], [0.661, 9.747, 8.132], [6.392, 0.08, 5.867], [7.056, 6.276, 7.757], [0.623, 2.751, 11.971], [6.792, 4.628, 9.947], [3.548, 4.322, 8.379], [6.95, 0.381, 10.513], [1.014, 5.761, 5.509], [1.727, 9.17, 10.534], [3.96, 1.063, 12.827], [2.032, 4.522, 5.808], [3.551, 9.112, 14.195], [6.481, 9.401, 9.976], [0.21, 8.219, 6.014], [8.618, 2.093, 9.415], [8.786, 9.761, 6.857], [3.647, 5.213, 9.773], [6.623, 9.384, 8.281], [3.448, 2.837, 9.026], [7.683, 5.137, 8.688], [2.296, 7.978, 14.239], [4.848, 4.446, 7.409], [6.923, 8.059, 5.932], [3.56, 4.6, 5.156], [10.36, 5.967, 9.423], [7.449, 2.838, 11.628], [0.083, 6.417, 7.92], [1.533, 10.283, 9.369], [8.781, 2.547, 7.881], [7.273, 8.172, 10.7], [1.714, 5.056, 11.9], [0.766, 8.161, 11.517], [9.892, 8.517, 12.194], [0.452, 0.403, 5.754], [0.842, 1.003, 10.141], [10.4, 6.648, 6.31], [6.131, 1.59, 6.434], [0.408, 4.475, 9.795], [0.436, 5.781, 16.558], [1.228, 3.154, 5.359], [0.385, 4.221, 11.432], [7.602, 1.926, 6.994], [0.953, 1.858, 6.32], [0.555, 6.978, 10.433], [5.069, 4.354, 5.803], [8.757, 5.984, 9.581], [4.11, 6.33, 11.964], [9.329, 4.648, 11.769], [2.431, 1.623, 6.929], [10.278, 2.245, 7.374], [0.402, 1.175, 11.729], [8.054, 1.523, 10.844], [3.51, 1.493, 8.122], [5.62, 2.829, 5.482], [5.017, 1.381, 7.588], [3.969, 2.596, 13.377], [7.725, 4.438, 11.478], [8.871, 6.285, 5.824], [3.302, 5.037, 11.495], [9.278, 0.918, 11.713], [7.275, 6.494, 6.165], [7.043, 5.715, 12.196], [9.621, 5.657, 15.541], [2.263, 4.556, 7.42], [8.531, 4.134, 7.749], [4.963, 8.997, 10.499], [10.399, 9.663, 6.686], [6.222, 5.468, 5.41], [3.064, 0.186, 8.931], [10.382, 4.697, 14.46], [7.186, 9.444, 6.746], [6.724, 8.754, 13.897], [4.044, 10.276, 23.832], [4.107, 6.722, 20.144], [9.297, 8.1, 19.685], [9.28, 2.629, 21.83], [7.54, 7.836, 23.786], [7.546, 10.278, 23.834], [5.792, 3.877, 23.414], [5.848, 2.826, 19.641], [7.543, 1.218, 22.309], [9.47, 9.269, 17.881], [7.449, 1.452, 20.178], [4.042, 2.583, 23.781], [0.616, 0.235, 18.316], [4.046, 6.463, 22.308], [9.293, 0.099, 22.02], [9.222, 1.362, 18.229], [4.041, 5.026, 23.84], [0.534, 9.264, 19.841], [2.286, 2.623, 21.829], [0.547, 5.022, 23.844], [9.288, 7.877, 21.829], [5.795, 0.1, 22.017], [0.142, 3.997, 19.583], [3.658, 4.536, 16.417], [2.671, 6.537, 14.704], [2.295, 2.836, 19.713], [7.432, 6.714, 20.14], [4.144, 3.977, 19.861], [5.796, 9.128, 23.406], [5.789, 2.626, 21.826], [4.01, 5.363, 18.336], [7.542, 5.027, 23.844], [9.237, 2.625, 19.773], [5.769, 4.099, 17.89], [0.537, 2.58, 23.785], [9.29, 3.877, 23.419], [5.768, 8.032, 19.618], [5.795, 5.347, 22.024], [4.077, 1.474, 20.086], [7.543, 6.466, 22.314], [4.122, 9.281, 19.881], [7.689, 3.953, 19.512], [2.297, 9.125, 23.407], [0.547, 6.46, 22.312], [7.532, 0.132, 18.144], [5.277, 2.858, 14.296], [2.302, 7.872, 21.822], [7.536, 2.584, 23.787], [4.05, 7.833, 23.78], [9.295, 5.35, 22.032], [2.359, 8.196, 19.695], [4.043, 1.214, 22.307], [0.692, 5.65, 18.533], [0.61, 6.796, 20.214], [7.534, 9.222, 19.619], [0.574, 1.486, 20.148], [0.552, 7.831, 23.778], [5.625, 9.41, 17.782], [2.295, 5.345, 22.022], [9.294, 9.129, 23.412], [0.496, 0.412, 16.272], [9.261, 6.542, 18.417], [0.545, 10.272, 23.837], [7.455, 5.499, 18.214], [4.016, 0.212, 18.352], [2.41, 6.811, 18.238], [2.291, 0.097, 22.018], [0.542, 1.212, 22.311], [2.293, 3.876, 23.414], [2.313, 1.572, 18.183], [5.796, 7.875, 21.822], [4.096, 0.69, 16.172], [5.687, 9.623, 15.477], [7.638, 10.276, 16.173], [2.345, 9.554, 18.085], [8.346, 5.096, 16.436], [1.138, 8.83, 14.96], [9.636, 9.229, 15.778], [2.215, 4.327, 18.415], [2.618, 2.736, 14.365], [3.492, 9.708, 12.045], [1.986, 7.971, 12.582], [5.681, 6.697, 10.737], [3.898, 3.658, 12.099], [2.153, 0.467, 14.924], [8.107, 7.621, 12.957], [5.851, 1.507, 18.058], [5.771, 6.667, 18.072], [1.913, 4.693, 15.174], [4.853, 2.827, 16.286], [1.302, 0.327, 12.75]]}, "structure_after_r2SCAN": {"cell_angstrom": [10.5, 10.5, 29.0], "elements": "O O O O O O Si O O O O Si O Si O O O O O O Si Si O O O Si O O Si Si O O Si O O O Si Si O O O Si O Si O Si O O O O O Si Si Si O O Si Si O Si O Si O Si O O O Si O O O Si O O O Hf O O O Hf Hf Hf O O O Hf Hf O O O O O O O O O O O Hf O O Hf O Hf O Hf O O Hf Hf O O Hf O O Hf Hf Hf O O O O O Hf Hf Hf O O O O O O Hf O O O Hf Hf O O Hf Hf O O O Yb O O O O Yb O O Yb O Yb O Yb Yb O O In In O", "tags": "10001101011011010100010001101011110100110100101110011000110110110010001012112222121121221212222111111221211221212112211222212111121221121112221211111111111111111111", "positions_angstrom": [[9.433, 7.069, 14.391], [0.661, 9.747, 8.132], [6.392, 0.08, 5.867], [7.056, 6.276, 7.757], [0.631, 2.828, 11.99], [6.727, 4.574, 9.854], [3.548, 4.322, 8.379], [7.024, 0.296, 10.518], [1.014, 5.761, 5.509], [1.672, 9.213, 10.455], [4.108, 1.058, 12.181], [2.032, 4.522, 5.808], [3.773, 9.148, 13.808], [6.576, 9.359, 9.929], [0.21, 8.219, 6.014], [8.617, 2.055, 9.393], [8.786, 9.761, 6.857], [3.653, 5.325, 9.654], [6.623, 9.384, 8.281], [3.448, 2.837, 9.026], [7.683, 5.137, 8.688], [2.565, 7.996, 14.013], [4.848, 4.446, 7.409], [6.923, 8.059, 5.932], [3.56, 4.6, 5.156], [10.334, 6.024, 9.48], [7.288, 2.74, 11.535], [0.083, 6.417, 7.92], [1.503, 10.358, 9.337], [8.781, 2.547, 7.881], [7.392, 8.1, 10.532], [1.898, 5.064, 11.966], [0.733, 8.324, 11.543], [9.96, 8.798, 12.365], [0.452, 0.403, 5.754], [0.837, 1.11, 10.058], [10.4, 6.648, 6.31], [6.131, 1.59, 6.434], [0.444, 4.664, 10.073], [0.695, 5.308, 15.765], [1.228, 3.154, 5.359], [0.309, 4.39, 11.818], [7.602, 1.926, 6.994], [0.953, 1.858, 6.32], [0.259, 7.168, 10.526], [5.069, 4.354, 5.803], [8.723, 5.994, 9.564], [4.14, 6.45, 11.801], [9.106, 4.564, 11.689], [2.431, 1.623, 6.929], [10.278, 2.245, 7.374], [0.442, 1.289, 11.662], [8.061, 1.5, 10.824], [3.51, 1.493, 8.122], [5.62, 2.829, 5.482], [5.017, 1.381, 7.588], [4.239, 2.53, 12.839], [7.54, 4.338, 11.426], [8.871, 6.285, 5.824], [3.376, 5.12, 11.352], [9.32, 0.986, 11.697], [7.275, 6.494, 6.165], [6.872, 5.66, 12.074], [9.85, 5.552, 14.823], [2.263, 4.556, 7.42], [8.531, 4.134, 7.749], [5.056, 8.9, 10.349], [10.399, 9.663, 6.686], [6.222, 5.468, 5.41], [3.064, 0.186, 8.931], [10.618, 4.832, 13.508], [7.186, 9.444, 6.746], [6.839, 8.558, 13.425], [4.355, 10.294, 22.998], [4.413, 6.73, 19.317], [9.588, 8.082, 18.848], [9.591, 2.647, 20.996], [7.851, 7.854, 22.952], [7.857, 10.297, 23.0], [6.102, 3.895, 22.58], [6.192, 2.882, 18.883], [7.854, 1.236, 21.475], [9.686, 9.329, 17.112], [7.774, 1.48, 19.37], [4.352, 2.601, 22.947], [0.852, 0.251, 17.584], [4.357, 6.481, 21.474], [9.604, 0.117, 21.186], [9.514, 1.411, 17.473], [4.351, 5.044, 23.006], [0.804, 9.254, 19.035], [2.597, 2.641, 20.995], [0.857, 5.041, 23.01], [9.599, 7.895, 20.995], [6.106, 0.118, 21.183], [0.535, 3.993, 18.817], [4.133, 4.485, 15.687], [3.03, 6.576, 14.458], [2.588, 2.873, 18.891], [7.773, 6.718, 19.292], [4.453, 3.977, 19.042], [6.106, 9.146, 22.572], [6.1, 2.644, 20.992], [4.344, 5.388, 17.554], [7.852, 5.046, 23.01], [9.559, 2.684, 18.978], [6.145, 4.172, 17.198], [0.847, 2.599, 22.951], [9.601, 3.896, 22.585], [6.068, 8.064, 18.825], [6.106, 5.365, 21.19], [4.369, 1.503, 19.297], [7.854, 6.484, 21.48], [4.391, 9.274, 19.113], [8.044, 3.996, 18.746], [2.608, 9.143, 22.573], [0.858, 6.478, 21.478], [7.877, 0.154, 17.432], [5.622, 2.674, 13.659], [2.613, 7.89, 20.988], [7.846, 2.603, 22.953], [4.361, 7.852, 22.946], [9.605, 5.369, 21.198], [2.633, 8.208, 18.884], [4.354, 1.232, 21.473], [1.014, 5.633, 17.739], [0.892, 6.798, 19.394], [7.842, 9.222, 18.884], [0.874, 1.494, 19.339], [0.862, 7.849, 22.944], [5.939, 9.451, 17.126], [2.605, 5.363, 21.188], [9.605, 9.148, 22.578], [0.612, 0.541, 15.578], [9.61, 6.539, 17.525], [0.855, 10.29, 23.003], [7.76, 5.527, 17.434], [4.299, 0.243, 17.658], [2.673, 6.825, 17.433], [2.602, 0.115, 21.184], [0.853, 1.231, 21.477], [2.603, 3.895, 22.58], [2.585, 1.597, 17.369], [6.106, 7.894, 20.988], [4.436, 0.703, 15.56], [5.93, 9.633, 14.916], [7.873, 10.355, 15.451], [2.628, 9.617, 17.324], [8.584, 4.928, 15.643], [1.444, 8.802, 14.809], [9.863, 9.359, 14.924], [2.56, 4.359, 17.591], [2.928, 2.685, 13.878], [3.555, 9.653, 11.703], [2.036, 7.969, 12.426], [5.684, 6.683, 10.549], [4.142, 3.747, 11.732], [2.429, 0.526, 14.572], [8.217, 7.452, 12.552], [6.181, 1.568, 17.317], [6.1, 6.717, 17.268], [2.361, 4.66, 14.531], [5.315, 2.783, 15.649], [1.388, 0.362, 12.577]]}, "run_times": ["melt and quench of 2 cells with the learned potential PET-MAD, 64 runs (164 atoms): 4,088 to 6,541 s each on 4 vCPUs (AMD EPYC).", "r²SCAN relaxation in VASP, 127 runs (164 atoms): 902 to 9,894 s each on 16 vCPUs (AMD EPYC, Intel Xeon).", "HSE06 single point in VASP, 4 runs (164 atoms): 1,234 to 2,274 s each on 16 vCPUs (AMD EPYC).", "r²SCAN relaxation in VASP, with no result as it passed its time limit: 24,004 s on 16 vCPUs (AMD EPYC)."]}